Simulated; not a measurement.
{"title": "Selective deposition: binding and first reactions of HfCl₄ [hafnium tetrachloride] on chlorinated monoclinic HfO₂(-111), with 2.3 terminal Cl and 6.9 bridging Cl per nm²", "series": [{"series": "Selective deposition: HfCl₄ [hafnium tetrachloride] on each surface", "what_changes": "the surface"}, {"series": "Selective deposition: each precursor on chlorinated monoclinic HfO₂(-111), with 2.3 terminal Cl and 6.9 bridging Cl per nm²", "what_changes": "the precursor"}], "method": {"slab": "The slab was cut from the bulk crystal, with 3 trilayers, of which the lowest is held. Some of the top layer's O were each exchanged for two Cl, at places that were sought with the learned potential PET-MAD and ranked in r²SCAN+rVV10. Its back has the same ending, which is held too. For this record DFT relaxed all but the 42 held atoms of the slab's 120 (Hf₃₆O₆₀Cl₂₄), in a periodic cell of 11.87 by 12.09 Å at 114° (1.31 nm²) that is 30 Å high.", "dft": "Plane-wave PAW DFT, with a cutoff of 540 eV (around which the plane waves fade out), the Γ point alone, Gaussian smearing of 0.01 eV and a dipole correction. Each gas is one molecule in a box, at the same cutoff. Structures were converged on r²SCAN+rVV10's own forces, to 0.03 eV/Å unless a doubt says otherwise, by our optimiser, in which a learned potential only chooses the next point. Each energy is then a single point with a search for lower electronic states, magnetic ones included. The values in HSE06-D3(BJ), optB88-vdW, rev-vdW-DF2 and ωB97M-V are such single points on r²SCAN+rVV10's structures, and not those methods' own minima or saddles.", "search_for_poses": "Poses of the whole molecule were proposed by the learned potential PET-MAD-S 1.6.0 and another learned potential, from 208 starts and by brief heating. DFT relaxed 6 of the lowest. The bound state is the lowest that stayed whole, of those and of the reactions' own starts, and a lower one may exist.", "search_for_reactions": "None of the sorts of reaction that we search suits this molecule and face, so only its binding was calculated. That doesn't show that it can't react.", "states": "All of these are r²SCAN+rVV10's, unless a key names another method. An atom's number is its place in the cell, and a bonded neighbour is any atom within about 1.3 times the sum of the covalent radii, which at a saddle can be a mere contact. An imaginary wavenumber is from DFT's curvature along a direction that the optimiser's model gave, so its size is a lower limit. A slab's gap and edges are those of the whole thin slab at its k-points, surface states and underside included, so they aren't the material's own. Where a molecule has no bound empty level, its LUMO is a state of its box. The dipole is the whole cell's, and is positive where its positive end is on top. Positions are those of the molecule and the atoms that hold it, with the vacuum along +z."}, "known_errors": ["This method's transition states missed our check against measurements: r²SCAN+rVV10 put 18 of 19, mostly of small molecules on silicon and metals, lower against the gas than experiments do, and was off by 0.38 eV on average (76% of their mean size, or 3.7 decades in a rate at 250 °C), and rev-vdW-DF2 by 0.30 eV (59%). A second check judged r²SCAN+rVV10's mean errors by pass marks that we fixed beforehand. Its measurements are mostly of small molecules, and its desorptions mostly of weakly bound ones, near 200 K. The 55 free-energy barriers to desorption from metals were 22% off, mostly too high, which passes, but is no better than guessing one value for all (rev-vdW-DF2 was 30% off, mostly too low, and misses). Without Au and Ag r²SCAN+rVV10's error is 32%, which would miss. The 31 on bare oxides and graphite were 18% off, which passes (rev-vdW-DF2 was 29% off, and misses). The 20 prefactors of desorption were 1.5 decades off, mostly too high, which only just passes, but is no better than guessing one value for all. The 16 free-energy barriers to a first reaction on metals were 26% off, mostly too low, which misses (rev-vdW-DF2 was 26% off, mostly too low, and misses). The 14 free-energy barriers to a layer's decomposition on metals were 51% off, mostly too high, which misses, and is no better than guessing one value for all (rev-vdW-DF2 was 50% off, and misses). The worst was four times too high, in a perfect layer that left its fragments no free site, and 3 more layers gave no value. The 10 chances that a precursor reacts at a collision were 4.2 decades off, too high in 8, which misses, and is no better than guessing one value for all (rev-vdW-DF2 was 4.0 decades off, too high in 8, and misses). About half of those references are our estimates from the dose that saturates a face, whereas the calculation is for its best site. The 12 chances that H₂ or CH₄ reacts at a collision with a metal were 1.6 decades off, too high in 12, which passes (rev-vdW-DF2 was 1.0 decades off, too high in 10, and passes). The 43 full layers' densities were 27% off, which misses. On metals the outcome was right for 42 of 43 molecules that react on heating, and 18 of 27 that leave whole, which misses. Another 5 of its slowest cases hadn't ended. No rate was checked for a precursor of Mo, Ru or Hf, on a native oxide, or for any precursor on a layer.", "In r²SCAN+rVV10, 39 bound states moved by 0.02 eV on average (1% of the binding), and by 0.2 eV at most. The tops of 34 fastest reactions moved by 0.11 eV (11% of the barrier): four were lower by 0.1 to 0.5 eV, and three were higher, the worst by 0.8 and 1.2 eV. Once a slower reaction's top fell by 0.5 eV, which made it the fastest. Both searches share their potentials and their rules for sites, so they can miss the same path.", "Outside the rates, energies are electronic ones, extrapolated to no smearing, with no zero-point, thermal or entropy terms and no spin–orbit coupling. They hold for this slab and coverage, and the slab's size wasn't varied for this case.", "The face is one ideal slab, without steps, defects or impurities other than any that its description names, and it carries one such molecule in each cell.", "These are calculated steps on ideal slabs, and no forecast of whether or where a film grows, even where the methods agree. A rule that we built on such steps called 22 of 50 published cases of selective deposition rightly (44%), where always saying “no selectivity” gets 25."], "doubts": ["Its Cl are crowded, as close as about 3 Å, so taking one off also releases strain."], "binding": {"value": {"quantity": "adsorption energy, which is negative where it binds. With its sign turned it's the barrier to desorption, if none lies in the way of adsorption", "eV": {"r²SCAN+rVV10": -0.54, "HSE06-D3(BJ)": -0.78, "optB88-vdW": -0.61, "rev-vdW-DF2": -0.44, "ωB97M-V": -0.63}, "agreement": "The slab's 5 methods with dispersion agree on the sign, and span 0.34 eV, or 63% of r²SCAN+rVV10's value."}, "relaxed_poses_above_the_lowest_in_r²SCAN+rVV10_eV": "0.00 (it reacted), 0.00, 0.00, 0.14, 0.15, 0.15. These are the relaxations' own energies, before any search for a lower magnetic state.", "held_by": "1 bond between its Hf and the face's Cl", "shortest_distances_Å": {"its Hf to the face's Cl": 2.82}, "states": {"the surface alone": {"bonded_neighbours_Å": {"Cl118": "Hf100 2.42"}, "bader_charges_e": {"Cl118": -0.67}, "gap_eV": {"r²SCAN+rVV10": 3.65, "HSE06-D3(BJ)": 4.64}, "band_edges_from_the_vacuum_eV": {"r²SCAN+rVV10": {"highest_filled": -7.85, "lowest_empty": -4.2}, "HSE06-D3(BJ)": {"highest_filled": -8.45, "lowest_empty": -3.81}}, "dipole_e_Å": -0.02}, "the free molecule": {"bonded_neighbours_Å": {"Hf121": "Cl125 2.30, Cl122 2.30, Cl124 2.30, Cl123 2.30", "Cl125": "Hf121 2.30"}, "bader_charges_e": {"Hf121": 2.39, "Cl125": -0.6}, "homo_lumo_gap_eV": {"r²SCAN+rVV10": 5.88, "HSE06-D3(BJ)": 6.82}}, "the bound molecule": {"bonded_neighbours_Å": {"Cl118": "Hf100 2.51, Hf121 2.82", "Hf121": "Cl122 2.30, Cl123 2.33, Cl125 2.33, Cl124 2.34, Cl118 2.82", "Cl125": "Hf121 2.33"}, "bader_charges_e": {"Cl118": -0.71, "Hf121": 2.42, "Cl125": -0.62, "sum over the atoms from the gas": -0.03}, "gap_eV": {"r²SCAN+rVV10": 3.45, "HSE06-D3(BJ)": 4.43}, "dipole_e_Å": -0.55}}, "vibrations": {"method": "r²SCAN+rVV10, harmonic, with imaginary wavenumbers written as negative", "moving_atoms": "Cl5Hf", "zero_point_energy_less_the_reactants_eV": 0.01, "wavenumbers_per_cm": [386, 373, 366, 356, 276, 172, 143, 131, 122, 118, 96, 85, 54, 50, 39, 23, 15, 11]}, "positions_Å": "Hf100 4.51 3.36 14.92; Cl118 3.69 3.70 17.27; Hf121 3.77 3.15 20.03; Cl122 3.77 2.74 22.29; Cl123 5.45 4.76 19.95; Cl124 4.33 1.00 19.29; Cl125 1.56 3.87 19.79"}, "rates": {"about": "Rates are by transition-state theory, from each named method's energies on r²SCAN+rVV10's structures, with a value for each temperature. The spread is the range of the methods' logarithms. rev-vdW-DF2 and optB88-vdW are close kin, so their agreement shows little. Gases are ideal, with their translation, rigid rotation, symmetry number and spin. Calculated vibrations are r²SCAN+rVV10's harmonic ones, of the whole molecule and of the surface's light atoms that it engages. A small imaginary one counts as real, and any under 50 cm⁻¹ is raised to that. Every site is taken to cover 0.2 nm², to match the calculated one, to ignore its neighbours and to trap each molecule that strikes it while it's empty. Desorption follows from that by detailed balance. “At once” marks a constant over kT/h, about 10¹³ s⁻¹, where this theory fails and no spread is given. Tunnelling, other conformers and a weakly bound molecule's free gliding are left out, so the spread isn't the whole error. These are single steps on an ideal face, and not rates of growth.", "celsius": [150, 250, 350, 450], "gas_pressure_Pa": 10, "log10_collisions_with_a_site_per_second": [4.2, 4.1, 4.1, 4.0], "the_whole_molecule": {"vibrations": "calculated", "entropy_of_adsorption_J_per_mol_K_at_250_C_and_1_bar": -161, "desorption": {"log10_prefactor_per_second_at_250_C": 16.3, "arrhenius_activation_energy_eV_at_250_C": {"r²SCAN+rVV10": 0.43, "optB88-vdW": 0.5, "HSE06-D3(BJ)": 0.66, "ωB97M-V": 0.52}, "log10_rate_constant_per_second": {"r²SCAN+rVV10": [11.1, 12.1, 12.8, "at once"], "rev-vdW-DF2": [12.3, "at once", "at once", "at once"], "optB88-vdW": [10.3, 11.5, 12.3, 12.8], "HSE06-D3(BJ)": [8.4, 9.9, 10.9, 11.6], "ωB97M-V": [10.1, 11.3, 12.1, 12.6], "spread": [3.9, null, null, null]}}, "log10_share_of_sites_taken_if_it_did_not_react": {"r²SCAN+rVV10": [-7.0, -8.0, -8.7, -9.2], "rev-vdW-DF2": [-8.2, -9.0, -9.5, -9.9], "optB88-vdW": [-6.2, -7.4, -8.2, -8.7], "HSE06-D3(BJ)": [-4.2, -5.8, -6.9, -7.6], "ωB97M-V": [-5.9, -7.2, -8.0, -8.6], "spread": [4.0, 3.2, 2.6, 2.3]}}}, "run_times": ["placing of the adsorbate's starts, by geometry alone: 4 s on 4 vCPUs (AMD EPYC).", "relaxations with a learned potential, and not DFT, 2 runs (125 atoms): 1 to 29 s each on one shared H100.", "anneals by molecular dynamics, and relaxations with a learned potential, and not DFT (125 atoms): 54 s on one shared H100.", "search for poses with the learned potential PET-MAD-S 1.6.0 and D3 (125 atoms): 869 s on 16 vCPUs (Intel Xeon).", "r²SCAN+rVV10 relaxation, with the learned potential PET-MAD choosing the steps, 8 runs (120 to 125 atoms): 61 to 239 s each on 16 vCPUs (AMD EPYC, Intel Xeon).", "r²SCAN+rVV10 single point, with a search for lower electronic states, 3 runs (120 to 125 atoms): 239 to 476 s each on 16 vCPUs (Intel Xeon).", "r²SCAN+rVV10 relaxation of a molecule in the DFT code, with the learned potential PET-MAD choosing the steps (5 atoms): 19 s on 8 vCPUs (AMD EPYC).", "r²SCAN+rVV10 single point of a molecule in the DFT code, with a search for lower electronic states (5 atoms): 35 s on 8 vCPUs (AMD EPYC).", "r²SCAN+rVV10 force constants by finite differences in the DFT code, 2 runs (120 to 125 atoms): 97 to 653 s each on 16 vCPUs (AMD EPYC).", "r²SCAN+rVV10 force constants by finite differences in the DFT code (5 atoms): 127 s on 8 vCPUs (AMD EPYC).", "rev-vdW-DF2 single point, with a search for lower electronic states, 2 runs (120 to 125 atoms): 177 to 208 s each on 16 vCPUs (Intel Xeon).", "optB88-vdW single point, with a search for lower electronic states, 2 runs (120 to 125 atoms): 66 to 152 s each on 16 vCPUs (AMD EPYC, Intel Xeon).", "HSE06-D3(BJ) single point, with a search for lower electronic states, 2 runs (120 to 125 atoms): 556 to 613 s each on 16 vCPUs (AMD EPYC).", "ωB97M-V single point, with a search for lower electronic states, 2 runs (120 to 125 atoms): 3,159 to 3,512 s each on 16 vCPUs (AMD EPYC).", "rev-vdW-DF2 single point of a molecule in the DFT code, with a search for lower electronic states (5 atoms): 25 s on 8 vCPUs (AMD EPYC).", "optB88-vdW single point of a molecule in the DFT code, with a search for lower electronic states (5 atoms): 25 s on 8 vCPUs (AMD EPYC).", "HSE06-D3(BJ) single point of a molecule in the DFT code, with a search for lower electronic states (5 atoms): 31 s on 8 vCPUs (AMD EPYC).", "ωB97M-V single point of a molecule in the DFT code, with a search for lower electronic states (5 atoms): 54 s on 8 vCPUs (AMD EPYC)."]}